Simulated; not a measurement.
{"title": "Br• breaking the Ge–Ge chain bond of (*Ge)(*GeF)₂GeF, on Ge(110), with one F on each top Ge atom", "sort": "a radical's attack on a chain bond", "process": "chemical etching, by neutral molecules or atoms in a vacuum, with no ions, light or solvent", "equation": "(*Ge)(*GeF)₂GeF + Br(g) → (*Ge)(*GeF)GeBrF + *GeF•", "notation": "A star marks an atom that is bound to the rest of the solid, a dot a dangling bond, and (g) one molecule or atom in the gas.", "surface": "Ge(110), with one F on each top Ge atom. It was made from the H-ended face, with F in place of each H.", "molecules": ["Br, bromine atom"], "series": [{"series": "A radical breaks one of a surface atom's bonds (the surface: Ge(110), with one F on each top Ge atom; the site: 1; the bond: to *GeF (a chain bond); the atom's end groups: F; the atom's bonds to the solid: 3; the atom that the radical attacks: the reacting one)", "what_changes": "the etchant", "here": "Br"}, {"series": "A radical breaks one of a surface atom's bonds (the etchant: Br; the atom's end groups: F; the atom's bonds to the solid: 3; the atom that the radical attacks: the reacting one; the kind of bond: one to the solid)", "what_changes": "the surface and its site", "here": "Ge(110), with one F on each top Ge atom; site 1; (*Ge)(*GeF)₂GeF; bond to *GeF (a chain bond)"}, {"series": "A radical breaks one of a surface atom's bonds (the etchant: Br; the surface: Ge(110), with one F on each top Ge atom; the site: 1; the atom's end groups at first: F; the atom that the radical attacks: the reacting one; the kind of bond: one to the solid; the earlier steps' gas: F₂)", "what_changes": "the number of earlier steps on that atom", "here": "0, (*Ge)(*GeF)₂GeF, bond to *GeF (a chain bond)"}], "method": {"slab": "The slab was cut from the bulk crystal, with 5 atomic layers and an H-capped back. The lowest layer and its H are held. For this record DFT relaxed all but the 24 held atoms of the slab's 84 (Ge₆₀H₁₂F₁₂), in a periodic cell of 12.00 by 11.31 Å at 90° (1.36 nm²) that is 27.5 Å high.", "dft": "Plane-wave PAW DFT, with a cutoff of 570 eV (around which the plane waves fade out), a 2×2 mesh of k-points shifted from Γ by 0.5 and 0.5 of a step, Gaussian smearing of 0.01 eV and a dipole correction. Each gas is one molecule in a box, at the same cutoff. Structures were converged on r²SCAN+rVV10's own forces, to 0.03 eV/Å unless a doubt says otherwise, by our optimiser, in which a learned potential only chooses the next point. Each energy is then a single point with a search for lower electronic states, magnetic ones included. The values in HSE06-D3(BJ), rev-vdW-DF2 and RPBE are such single points on r²SCAN+rVV10's structures, and not those methods' own minima or saddles. RPBE has no dispersion term, so can put a state that dispersion binds, as it does a large adsorbed molecule, far too high.", "search": "Paths were searched with the potential PET-MAD (PET-MAD-S 1.6, learned from r²SCAN without spin), with D3(BJ) added. From 2 choices of reacting atoms it relaxed 96 poses with the bonds half made, tried to climb from 4 of them to saddles, and drove the bonds from 26 other starts, and found 1 path. 2 of the lowest paths were then tried in DFT. The record gives one that runs downhill from the gas if there is one, and otherwise the lowest, preferring those without side reactions. Each saddle has a negative curvature in DFT, and was followed down on both sides. A lower path, or another reaction altogether, may exist. Any barrier between the gas and the path's start wasn't searched for in DFT. Beside those counts, a second search from 22 new starts, with another learned potential, offered DFT two further paths. Paths that begin after some other reaction were refused. That was so for 17 of the first search's tries, so another reaction may come first. The lowest product was also sought by a second search, from new starts. Products with no other broken bond were also sought from every side of the bond. In a further try DFT led the etchant to the bond along 5 open lines, which PET-MAD had helped to choose. On a line, one of the etchant's atoms was held near points 0.2 Å apart while the rest relaxed roughly, and was then let go. Saddles were sought freely from the humps of any line that ended as asked. Of 5 starts, 2 gave the step's new bonds with no other change, and 3 took the etchant to another atom or bond. DFT then repeated 3 refused starts, from this try or the earlier searches, with the same step at any atom that is equivalent by symmetry now counting. That gave no whole path that could be used.", "clusters": "A value “on a cluster” is the slab's in HSE06-D3(BJ), plus the named method's less HSE06-D3(BJ)'s on H12BrF2Ge6, which is cut from each structure around the reacting atoms, with H on its 12 cut bonds. A gas is its own cluster. Those runs are the DFT code's, all-electron and scalar-relativistic, with the functionals in x2c-TZVPPall with added diffuse functions, and with no counterpoise correction. Whatever the cluster leaves out, such as most of a molecule's binding by dispersion, stays the hybrid's. As a test of the cut, the change from r²SCAN+rVV10 to HSE06-D3(BJ) in the reaction energy differs by 0.06 eV between cluster and slab, or 8% of that value.", "zero_point_terms": "They are harmonic, from the vibrations of 9 atoms at and around the reacting bonds, with all the others held.", "warnings": "The optimiser's points go through the program's interface for dynamics, which can warn of a trajectory's energy whenever the search jumps to an unrelated structure. A real change of electronic state at a given structure shows against its single point, and is then listed as a doubt."}, "known_errors": ["For five abstractions of H from silanes and germane by H or Br atoms in the gas, whose measured activation energies are 0.03 to 0.22 eV, r²SCAN+rVV10 and HSE06-D3(BJ) gave no barrier, and CCSD(T) on r²SCAN+rVV10's paths was 67% too low, so all missed our mark. The highest step of one atom's removal didn't predict the measured activation energies of eight whole etches of Si and SiO₂, and missed our mark. Three of those, all by halogens or their atoms, had a stage for which no path to a stable product was found, and the other five were off by 0.8 eV on average (about 80%).", "In a random 44 steps with a whole barrier, a harder search from another seed moved that by a mean 0.04 eV (3%), and lowered no highest saddle by over 0.05 eV, but in two it found only a barrier 0.3 or 0.5 eV (5 or 48%) higher. Of eight with a partial or stray path, it lowered one by 1.05 eV (75% of those barriers' mean). Of 11 with no barrier, it gave a saddle in one. ", "Energies are electronic ones, extrapolated to no smearing, with no zero-point, thermal or entropy terms and no spin–orbit coupling. They hold for this slab and coverage, and the slab's size wasn't varied for this case.", "A radical's barrier depends on the side from which it comes, and even a harder search can miss the best side. "], "doubts": ["Semilocal DFT spreads an unpaired electron too widely, which usually lowers a radical's barriers, and can remove them.", "Spin–orbit coupling is left out. It lowers a free halogen atom more than a bound one, so energies from the gas are too low, slightly for Cl and most for I.", "Some of these results are doubtful; see the notes after them."], "reacting_bonds": {"mechanism_searched": "The radical binds to the reacting Ge atom, and the bond parts. An attack on the bond's other atom is another step.", "site_and_mechanism": "directly", "bonds_to_form": ["Ge49–Br85"], "bonds_to_break": ["Ge49–Ge57"]}, "outcome": "One saddle was found on the path. ", "values": [{"quantity": "barrier, for a later part of the step", "definition": "The energy of the saddle less that of the path's start.", "eV": {"r²SCAN+rVV10": 0.6, "HSE06-D3(BJ)": 0.59, "rev-vdW-DF2": 0.53, "RPBE": 0.69, "ωB97M-V on a cluster": null}, "agreement": "The slab's 3 methods with dispersion span 0.07 eV, or 12% of r²SCAN+rVV10's value.", "zero_point_term_to_add_eV": {"r²SCAN+rVV10": -0.01}}, {"quantity": "saddle's energy from the gas, for a later part of the step", "definition": "The energy of the saddle less that of the reactants apart. It's negative where the saddle lies below the gas's level.", "eV": {"r²SCAN+rVV10": -0.58, "HSE06-D3(BJ)": -0.35, "rev-vdW-DF2": -0.66, "RPBE": 0.16, "ωB97M-V on a cluster": -0.31}, "agreement": "The slab's 3 methods with dispersion agree on the sign, and span 0.31 eV, or 53% of r²SCAN+rVV10's value. RPBE, without dispersion, has the opposite sign to r²SCAN+rVV10.", "zero_point_term_to_add_eV": {"r²SCAN+rVV10": 0.0}}, {"quantity": "reverse barrier, for a part of the step", "definition": "The energy of the saddle less that of the path's end.", "eV": {"r²SCAN+rVV10": 0.13, "HSE06-D3(BJ)": 0.14, "rev-vdW-DF2": 0.13, "RPBE": 0.0, "ωB97M-V on a cluster": 0.19}, "agreement": "The slab's 3 methods with dispersion span 0.01 eV, or 8% of r²SCAN+rVV10's value.", "zero_point_term_to_add_eV": {"r²SCAN+rVV10": -0.01}}, {"quantity": "reaction energy", "definition": "The energy of the path's end less that of the reactants apart. It's negative where the step releases energy. The product is the minimum in which this path ends, and may not be the lowest.", "eV": {"r²SCAN+rVV10": -0.71, "HSE06-D3(BJ)": -0.49, "rev-vdW-DF2": -0.79, "RPBE": 0.17, "ωB97M-V on a cluster": -0.51}, "agreement": "The slab's 3 methods with dispersion agree on the sign, and span 0.30 eV, or 42% of r²SCAN+rVV10's value. RPBE, without dispersion, has the opposite sign to r²SCAN+rVV10.", "zero_point_term_to_add_eV": {"r²SCAN+rVV10": 0.01}}], "notes": ["A separate search over sites and conformers found no product of this equation alone that lies more than 0.05 eV below this path's.", "ωB97M-V on a cluster gave no energy for the path's start. A closed shell or a doublet on the cluster can't stand for the slab's spin."], "states": {"about": "All of these are r²SCAN+rVV10's, unless a key names another method. An atom's number is its place in the cell, and a bonded neighbour is any atom within about 1.3 times the sum of the covalent radii, which at a saddle can be a mere contact. Energies count from the surface before the step, with any arriving gas far away. An imaginary wavenumber is from DFT's curvature along a direction that the optimiser's model gave, so its size is a lower limit. Bader's charges are left out where their basins were doubtful, and on a slab with covalent bonds between like atoms, where their signs can mislead. Löwdin's are on another scale, and are too positive by the electrons that their orbitals miss, as their mean shows. Atoms' moments are Hirshfeld's. A slab's gap and edges are those of the whole thin slab at its k-points, surface states and underside included, so they aren't the material's own. Those points omit Γ, so they can overstate even the slab's gap, and serve only to compare states. The dipole is the whole cell's, and is positive where its positive end is on top.", "in_order": [{"state": "the surface before the step", "is": "a minimum", "lengths_Å": {"Ge49–Ge57": 2.43}, "bonded_neighbours_Å": {"Ge49": "F73 1.73, Ge57 2.43, Ge55 2.43, Ge45 2.45", "Ge57": "F81 1.73, Ge51 2.43, Ge49 2.43, Ge40 2.45"}, "loewdin_charges_e": {"Ge49": 0.57, "Ge57": 0.58, "mean of all atoms": 0.03}, "gap_eV": {"r²SCAN+rVV10": 2.06, "HSE06-D3(BJ)": 2.45}, "band_edges_from_the_vacuum_eV": {"r²SCAN+rVV10": {"highest_filled": -7.53, "lowest_empty": -5.47}, "HSE06-D3(BJ)": {"highest_filled": -7.82, "lowest_empty": -5.37}}, "dipole_e_Å": -1.92}, {"state": "the arriving gas", "is": "an atom of Br", "bonded_neighbours_Å": {"Br85": "none"}, "loewdin_charges_e": {"Br85": 0.01, "mean of all atoms": 0.01}, "moments_muB": {"molecule": 1.0, "Br85": 1.0}}, {"state": "the path's start", "is": "a minimum", "energy_eV": -1.17, "lengths_Å": {"Ge49–Br85": 2.31, "Ge49–Ge57": 2.45}, "bonded_neighbours_Å": {"Ge49": "F73 1.81, Br85 2.31, Ge57 2.45, Ge45 2.51, Ge55 2.78", "Ge57": "F81 1.73, Ge40 2.44, Ge49 2.45, Ge51 2.47", "Br85": "Ge49 2.31"}, "loewdin_charges_e": {"Ge49": 0.58, "Ge57": 0.59, "Br85": -0.02, "mean of all atoms": 0.03}, "moments_muB": {"cell": 1.0, "Ge55": 0.27, "Br85": 0.11}, "gap_eV": {"r²SCAN+rVV10": 0.44, "HSE06-D3(BJ)": 0.74}, "dipole_e_Å": -1.8}, {"state": "the saddle", "is": "a saddle", "energy_eV": -0.58, "lengths_Å": {"Ge49–Br85": 2.27, "Ge49–Ge57": 3.47}, "angles_deg": {"Ge57–Ge49–Br85": 97}, "imaginary_wavenumber_per_cm": 18, "bonded_neighbours_Å": {"Ge49": "F73 1.81, Br85 2.27, Ge55 2.45, Ge45 2.46", "Ge57": "F81 1.77, Ge40 2.49, Ge51 2.52", "Br85": "Ge49 2.27"}, "loewdin_charges_e": {"Ge49": 0.64, "Ge57": 0.62, "Br85": -0.03, "mean of all atoms": 0.03}, "moments_muB": {"cell": 1.0, "Ge57": 0.45}, "gap_eV": {"r²SCAN+rVV10": 0.77, "HSE06-D3(BJ)": 1.15}, "dipole_e_Å": -1.66}, {"state": "the path's end", "is": "a minimum", "energy_eV": -0.71, "lengths_Å": {"Ge49–Br85": 2.27, "Ge49–Ge57": 3.62}, "bonded_neighbours_Å": {"Ge49": "F73 1.82, Br85 2.27, Ge55 2.42, Ge45 2.43", "Ge57": "F81 1.81, Ge51 2.49, Ge40 2.51", "Br85": "Ge49 2.27"}, "loewdin_charges_e": {"Ge49": 0.63, "Ge57": 0.59, "Br85": -0.03, "mean of all atoms": 0.03}, "moments_muB": {"cell": 1.0, "Ge57": 0.43}, "gap_eV": {"r²SCAN+rVV10": 0.69, "HSE06-D3(BJ)": 1.08}, "dipole_e_Å": -1.62}]}, "structures": {"about": "Positions in Å of the reacting groups and the atoms that hold them, with the vacuum along +z. The minima and saddles are r²SCAN+rVV10's. The slab is periodic in its plane, so two bonded atoms may be printed a cell apart.", "the path's start": "Ge40 8.01 4.27 13.18; Ge45 5.94 -0.01 13.27; Ge49 6.31 1.21 15.43; Ge51 10.02 1.49 15.27; Ge55 4.06 2.82 15.18; Ge57 8.02 2.94 15.23; F73 7.62 0.01 15.77; F81 8.01 4.08 16.54; Br85 5.24 0.98 17.47", "the saddle": "Ge40 8.03 4.26 13.25; Ge45 5.88 -0.22 13.18; Ge49 5.75 0.99 15.32; Ge51 10.05 1.61 15.30; Ge55 4.20 2.88 15.16; Ge57 8.27 3.36 15.56; F73 7.54 1.08 15.12; F81 8.98 4.88 16.15; Br85 5.65 0.45 17.52", "the path's end": "Ge40 8.12 4.36 13.29; Ge45 5.87 -0.24 13.13; Ge49 5.69 1.17 15.11; Ge51 9.94 1.45 15.31; Ge55 3.94 2.84 15.14; Ge57 8.46 3.44 15.60; F73 7.06 2.04 14.27; F81 9.95 4.43 15.87; Br85 6.52 0.81 17.20"}, "notes_on_the_results": {"doubts": ["One of the potential's lowest adsorbed complexes reacted as DFT relaxed it, by this step or another, so there may be a way with no barrier.", "At the saddle none of the step's own bonds is clearly forming or breaking: each is either well beyond a bond's length or little changed by the unstable mode, in which F73 moves most. So it's either a very loose saddle or that of another motion on the way, such as a group's turning. Values that rest on it are this path's, and a better path may lie lower."]}, "run_times": ["r²SCAN+rVV10 relaxation, with the learned potential PET-MAD choosing the steps, 5 runs (84 to 85 atoms): 72 to 2,679 s each on 16 vCPUs (AMD EPYC, AMD EPYC 9755, Intel Xeon).", "r²SCAN+rVV10 single point, with a search for lower electronic states, 8 runs (84 to 85 atoms): 275 to 996 s each on 16 vCPUs (AMD EPYC, AMD EPYC 9755, Intel Xeon, Intel Xeon 6975P-C).", "search for the step's paths with the learned potential PET-MAD and D3(BJ) (85 atoms): 4,046 s on 16 vCPUs (AMD EPYC).", "starts for a second search with the learned potential PET-MAD and D3(BJ) (85 atoms): 150 s on 8 vCPUs (AMD EPYC).", "searches for saddles and their ends with a learned potential, and not DFT (85 atoms): 96 s on one shared H100.", "single points on a second search's paths with the learned potential PET-MAD and D3(BJ) (85 atoms): 46 s on 4 vCPUs (AMD EPYC).", "r²SCAN+rVV10 relaxation of a molecule in the DFT code, with the learned potential PET-MAD choosing the steps (1 atoms): 313 s on 8 vCPUs (AMD EPYC 9755).", "r²SCAN+rVV10 single point of a molecule in the DFT code, with a search for lower electronic states (1 atoms): 397 s on 8 vCPUs (AMD EPYC 9755).", "r²SCAN+rVV10 search for saddles and their ends in the DFT code, with the learned potential PET-MAD choosing the steps, 3 runs (85 atoms): 14,850 to 24,061 s each on 16 vCPUs (AMD EPYC, Intel Xeon, Intel Xeon 6975P-C).", "search for the lowest product with the learned potential PET-MAD and D3(BJ) (85 atoms): 193 s on 16 vCPUs (AMD EPYC).", "first guesses at the step's saddles with the learned potential PET-MAD and D3(BJ) (85 atoms): 160 s on 16 vCPUs (AMD EPYC).", "relaxations with a learned potential, and not DFT (85 atoms): 26 s on one shared H100.", "rev-vdW-DF2 single point of a molecule in the DFT code, with a search for lower electronic states (1 atoms): 193 s on 8 vCPUs (AMD EPYC 9755).", "RPBE single point of a molecule in the DFT code, with a search for lower electronic states (1 atoms): 119 s on 8 vCPUs (Intel Xeon).", "HSE06-D3(BJ) single point of a molecule in the DFT code, with a search for lower electronic states (1 atoms): 175 s on 8 vCPUs (Intel Xeon).", "rev-vdW-DF2 single point, with a search for lower electronic states (84 atoms): 114 s on 16 vCPUs (Intel Xeon).", "RPBE single point, with a search for lower electronic states (84 atoms): 110 s on 16 vCPUs (Intel Xeon).", "HSE06-D3(BJ) single point, with a search for lower electronic states (84 atoms): 29 s on one H100.", "rev-vdW-DF2 single points on 3 structures in the DFT code, with a search for lower electronic states (85 atoms): 1,823 s on 16 vCPUs (Intel Xeon).", "RPBE single points on 3 structures in the DFT code, with a search for lower electronic states (85 atoms): 531 s on 16 vCPUs (AMD EPYC).", "HSE06-D3(BJ) single points on 3 structures in the DFT code, with a search for lower electronic states (85 atoms): 100 s on one H100.", "r²SCAN+rVV10 force constants by finite differences in the DFT code, 4 runs (84 to 85 atoms): 1,308 to 7,270 s each on 16 vCPUs (AMD EPYC, Intel Xeon).", "r²SCAN+rVV10 force constants by finite differences in the DFT code (1 atoms): 215 s on 8 vCPUs (AMD EPYC 9755).", "search for open lines to the bond with the learned potential PET-MAD and D3(BJ) (85 atoms): 610 s on 16 vCPUs (AMD EPYC).", "r²SCAN+rVV10 search for a direct attack in the DFT code, with the learned potential PET-MAD choosing the steps, 8 runs (85 atoms): 2,882 to 6,879 s each on 16 vCPUs (AMD EPYC, AMD EPYC 9755, Intel Xeon, Intel Xeon 6975P-C).", "search for an intact product with the learned potential PET-MAD and D3(BJ) (85 atoms): 398 s on 16 vCPUs (AMD EPYC).", "single points of a molecule or a capped cluster in HSE06-D3(BJ), ωB97M-V, r²SCAN+rVV10, in a triple-zeta basis, in the DFT code, 4 runs (1 to 21 atoms): 3 to 85 s each on 8 vCPUs (AMD EPYC, AMD EPYC 9755)."]}